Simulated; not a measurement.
{"formula": "Sc2Mn4Ga3C3", "space_group": "C2/c", "property": "plasma frequency and Fermi velocity", "method": {"name": "r²SCAN", "program": "The DFT code and BoltzTraP2 26.3.1", "known_error": "In our tests on 28 metals, its plasma frequencies missed the measured ones by 13% in the median and were mostly too high, most of all in the magnets Fe and FeSn, at 1.7 and 2.6 times the measured."}, "notes": ["BoltzTraP2 interpolated the bands from 523 irreducible k-points. The sums over the Fermi surface are at 300 K, without spin–orbit coupling. The plasma frequency is Drude's, unscreened. All electrons are taken to have one mean free path λ, which isn't calculated. Correlations that make electrons heavier are left out.", "These are the figures of the magnetic order that is given, and can change much with that order.", "The remaining notes are on the crystal's structure and ground state.", "r²SCAN can give a metal moments that are too large, or that the real one lacks, and can choose the wrong order."], "caution": "The crystal's structure or ground state is in some doubt; see the notes after the results.", "values": {"plasma_frequency_eV": 1.94, "rms_fermi_velocity_1e5_m_per_s": 2.44, "resistivity_times_mean_free_path_1e-16_ohm_m2": 35.5, "lowest_plasma_frequency_eV": 0.98, "highest_plasma_frequency_eV": 2.4, "resistivity_times_mean_free_path_along_best_axis_1e-16_ohm_m2": 25.5, "resistivity_times_mean_free_path_along_worst_axis_1e-16_ohm_m2": 104, "spin_polarisation_of_current_percent": 9}, "structure": {"cell": {"a": 9.025, "b": 5.211, "c": 13.058, "beta": 103.42}, "sites": [["Sc", "8f", 0.0432, 0.0813, 0.8874], ["Mn", "8f", 0.1088, 0.4088, 0.0762], ["Mn", "8f", 0.2286, 0.4206, 0.4238], ["Ga", "4e", 0, 0.4437, 0.25], ["Ga", "8f", 0.236, 0.1516, 0.2503], ["C", "4c", 0.25, 0.25, 0], ["C", "8f", 0.0875, 0.2623, 0.4998]], "relaxed_in": "r²SCAN", "starting_structure": "a calculated one from the Open Quantum Materials Database"}, "ground_state": {"method": "r²SCAN", "program": "dft", "energy_above_hull_meV_per_atom": 0, "magnetic_order": "ferrimagnetic"}, "notes_on_the_results": {"notes": ["The plasma frequency is 2.40 eV along a, 2.14 along b and 0.98 normal to the ab plane, with a root mean square of 1.94.", "The resistivity times λ is 25.5 × 10⁻¹⁶ Ω m² along a, 28.0 along b and 104 normal to the ab plane, with a harmonic mean of 35.5.", "The mean plasma frequency is 1.43 eV for the majority spin and 1.31 eV for the minority spin, which add in squares. In these sums the two spins have 0.16 and 0.15 states per eV and atom, with root-mean-square velocities of 2.51 and 2.37 × 10⁵ m/s. With one relaxation time, the current's spin polarisation is 9%, in favour of the majority spin.", "The remaining notes are on the crystal's structure and ground state.", "In its magnetic order, a distortion shifts atoms by up to 0.06 Å, which is averaged out in the structure that is given."]}, "run_times": {"this_property": ["r²SCAN single point with band energies, 6 runs (24 atoms, 300 k-points, spin-polarised): from 87 s (bands at 72 k-points) to 4.2 min (bands at 320 k-points) on 16 vCPUs (AMD EPYC), summing to 17 min.", "BoltzTraP2, band interpolation and Boltzmann transport, 3 runs (24 atoms, 16 bands): from 5 s (523 irreducible k-points) to 7 s (201 irreducible k-points) on 4 vCPUs, summing to 18 s.", "Together these used 4.5 vCPU-hours."]}}